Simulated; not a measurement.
{"formula": "K3Ac3PaS8", "space_group": "R-3m", "property": "relaxed structure and formation energy", "method": {"name": "r²SCAN+rVV10", "program": "dft", "known_error": "On compounds of Pa to Cm in our tests, with or without rVV10, it missed over 50 measured formation enthalpies by 0.07 to 0.08 eV per atom and 147 volumes by 2.2% on average."}, "notes": ["A learned potential took the relaxation's first steps, and DFT finished it. No distortion of lower symmetry was looked for, except any that an order of spins or orbitals brings, so the crystal may be unstable against one.", "The values with spin–orbit coupling rest on a further run, with no atom moved and the spins started along c. All the others leave it out. With Pa to Cm we haven't tested the coupling's effect on the formation energy against measurement, and it can differ much between functionals and between programs.", "The hull is built from a list of measured and predicted phases of these elements, in the same method. Most of those were relaxed by a learned potential and then loosely by DFT, which in a few left the potential's cell as it was.", "In our tests the cohesive energies of Th to Cm missed by up to 1 eV per atom.", "A label such as S1 counts that element's sites, in the structure's order.", "The formation energy is relative to bcc K, fcc Ac, tetragonal Pa and orthorhombic S₈.", "Our list of phases has no other structure of this formula, so none was compared.", "Few compounds of Pa have been made, so a missing competing phase is likelier than usual.", "A partly filled 5f shell has several states in r²SCAN, and a calculation can end in one that is up to 0.1 eV per atom above the lowest, with another gap and another ranking of the magnetic orders.", "The moments on protactinium are the spins alone, without the orbital moment, which opposes the spin and is usually as large or larger. The real moments on protactinium, and their order, may be quite different, or they may vanish.", "Actinium and protactinium have no stable isotopes, so this crystal is radioactive.", "With spin–orbit coupling a gap in r²SCAN+rVV10 is usually too narrow, so it needn't be nearer the real one than the gap without.", "r²SCAN+rVV10 can choose the wrong magnetic order, or give one to a crystal that really has none."], "caution": "Some of these results are doubtful; see the notes after them.", "values": {"formation_energy_eV_per_atom": -2.12, "energy_above_hull_meV_per_atom": 50, "cohesive_energy_eV_per_atom": 5.17, "band_gap_eV": 0.71, "gap_is_direct": true, "least_direct_gap_eV": 0.71, "density_g_per_cm3": 4.46, "volume_Å3_per_atom": 31.9, "magnetic_order": "ferromagnetic", "kind_of_order_is_decided_in_this_method": false, "net_moment_μB_per_formula_unit": 1.0, "formation_energy_with_spin_orbit_eV_per_atom": -2.117, "band_gap_with_spin_orbit_eV": 0.58, "dimensions_of_bonding": 3, "is_polar": false, "nearest_neighbours_Å": {"Pa–S": 2.76, "Ac–S": 2.98, "K–S": 3.24}, "neighbours": {"K": "6 S (2 at 3.24 and 4 at 3.25 Å) [KS₆ octahedron, angles 77 to 103°]", "Ac": "6 S (2 at 2.98 and 4 at 3.00 Å) [AcS₆ octahedron, angles 78 to 102°]", "Pa": "6 S at 2.76 Å [PaS₆ octahedron, angles 86 to 94°]", "S1": "3 Ac at 2.98 Å and 3 K at 3.24 Å", "S2": "1 Pa at 2.76 Å, 2 Ac at 3.00 Å and 2 K at 3.25 Å"}, "lowest_mixture_of_other_formulas": [{"formula": "KAc5S8", "space_group": "I-4", "share_of_atoms": 0.467, "formation_energy_eV_per_atom": -2.478, "structure_is_from": "OQMD"}, {"formula": "K2PaS3", "space_group": "C2/m", "share_of_atoms": 0.4, "formation_energy_eV_per_atom": -1.804, "structure_is_from": "Alexandria"}, {"formula": "KAcS2", "space_group": "R-3m", "share_of_atoms": 0.133, "formation_energy_eV_per_atom": -2.193, "structure_is_by_analogy": true}], "energy_above_that_mixture_meV_per_atom": 50}, "structure": {"cell": {"a": 8.699, "c": 21.904}, "sites": [["K", "9d", 0.5, 0, 0.5], ["Ac", "9e", 0.5, 0, 0], ["Pa", "3a", 0, 0, 0], ["S", "6c", 0, 0, 0.2605], ["S", "18h", 0.1546, 0.8454, 0.068]], "relaxed_in": "r²SCAN+rVV10", "before_relaxation": {"source": "a calculated one from the Alexandria database", "space_group": "R-3m", "cell": {"a": 8.731, "c": 22.4}, "sites": [["K", "9d", 0.5, 0, 0.5], ["Ac", "9e", 0.5, 0, 0], ["Pa", "3a", 0, 0, 0], ["S", "6c", 0, 0, 0.262], ["S", "18h", 0.1543, 0.8457, 0.0661]]}}, "notes_on_the_results": {"notes": ["Another state ties with parallel spins, which are shown by convention.", "Through its 6 S, Ac shares edges with 4 Ac and 2 Pa. Through its 6 S, Pa shares edges with 6 Ac. That count leaves out K.", "The magnetic order is undecided, since the lowest states are too close to rank with confidence. The spins lie 8.7 Å or more apart and hardly couple, so they would be paramagnetic at all but the lowest temperatures.", "The gap depends on the order: in r²SCAN+rVV10 and on the same k-points, another state, with opposed spins and no net moment, has a gap that is 0.06 eV wider.", "The band gap is direct, at Γ. Both edges of the gap belong to the majority spin. r²SCAN puts the filled 5f levels of protactinium too high and the empty ones too low, so the real gap may be much wider than r²SCAN's.", "Spin–orbit coupling changes the gap by at most a third, and on average narrows the direct gaps by under a third of the least one, so the bands are taken not to be inverted by it."]}, "run_times": {"relaxation_and_ground_state": ["The learned potential PET-MAD, first guess at the structure, which DFT may not use (15 atoms): 14 s on 4 vCPUs (AMD EPYC).", "r²SCAN+rVV10 single point, 4 runs (15 atoms): from 15 s (3×3×3 k-mesh, light settings) to 1.7 min (25 k-points, spin-polarised) on 4 vCPUs, summing to 3.0 min.", "r²SCAN+rVV10 single point, 6 runs (spin-polarised): from 46 s (15 atoms, 108 k-points) to 1.8 min (30 atoms, 54 k-points) on 16 vCPUs (Intel Xeon), summing to 7.4 min.", "r²SCAN+rVV10 relaxation (15 atoms, 50 k-points, spin-polarised, 5 steps): 2.2 min on 16 vCPUs (Intel Xeon).", "r²SCAN+rVV10 single point with band energies, 3 runs (15 atoms, spin-polarised): from 29 s (3×3×3 k-mesh, bands at 11 k-points) to 67 s (108 k-points, bands at 33 k-points) on 16 vCPUs (Intel Xeon), summing to 2.4 min.", "r²SCAN+rVV10+SOC single point with band energies, 2 runs (15 atoms, 3×3×3 k-mesh): 3.2 min (bands at 11 k-points) and 6.3 min (with a search for the band edges over many further k-points) on 16 vCPUs (Intel Xeon).", "Together these used 6.0 vCPU-hours."]}}